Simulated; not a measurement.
{"formula": "BiVO4", "space_group": "C2", "property": "infrared spectrum", "method": {"name": "r²SCAN, from the harmonic vibrations at Γ and the Born charges", "program": "dft", "known_error": "In our tests of r²SCAN on 200 measured infrared and Raman lines of 41 crystals, half of the frequencies were within 1.6% and nine in ten within 7%, soft ones worst, but no intensity was compared with a measurement."}, "notes": ["By symmetry, the optical modes are 7A + 8B, seen in both Raman and infrared spectra.", "Only a few kinds of bond are examined in naming a mode's motion, so it may also stretch others.", "The lines are at their harmonic, transverse frequencies. Stability away from Γ wasn't calculated. Intensities are areas, averaged over directions and for a mole of the formula as it's written. A relative one has the largest as 100. Brackets give the direction of the field that is absorbed. Only the main shares of the kinetic energy are given.", "r²SCAN can greatly overstate the polar distortion of a salt of Pb or Bi, and the frequencies and the static permittivity may then be well off.", "The values leave out spin–orbit coupling.", "The remaining notes are on the crystal's structure and ground state.", "With spin–orbit coupling a gap in r²SCAN is usually too narrow, so it needn't be nearer the real one than the gap without."], "caution": "Some of these results are doubtful; see the notes after them.", "values": {"infrared_active_lines": 15, "strongest_line_cm-1": 727, "its_intensity_km_per_mol": 1829, "total_intensity_km_per_mol": 6824, "highest_polar_longitudinal_frequency_cm-1": 922, "lines": [{"frequency_cm-1": 129, "symmetry": "B (⊥ b)", "relative_intensity": 39, "raman_active": true, "kinetic_energy": "O 45%, Bi 35%, V 21%", "motion": "shifts VO₄ groups"}, {"frequency_cm-1": 141, "symmetry": "B (⊥ b)", "relative_intensity": 7, "raman_active": true, "kinetic_energy": "O 54%, Bi 27%, V 19%"}, {"frequency_cm-1": 164, "symmetry": "A (∥ b)", "relative_intensity": 3, "raman_active": true, "kinetic_energy": "O 49%, Bi 27%, V 24%"}, {"frequency_cm-1": 179, "symmetry": "B (⊥ b)", "relative_intensity": 1, "raman_active": true, "kinetic_energy": "O 96%", "motion": "turns VO₄ groups"}, {"frequency_cm-1": 232, "symmetry": "B (⊥ b)", "relative_intensity": 14, "raman_active": true, "kinetic_energy": "O 82%", "motion": "turns VO₄ groups"}, {"frequency_cm-1": 273, "symmetry": "A (∥ b)", "relative_intensity": 1, "raman_active": true, "kinetic_energy": "O 98%", "motion": "bends VO₄ groups"}, {"frequency_cm-1": 285, "symmetry": "A (∥ b)", "relative_intensity": 3, "raman_active": true, "kinetic_energy": "O 80%", "motion": "turns VO₄ groups"}, {"frequency_cm-1": 355, "symmetry": "B (⊥ b)", "relative_intensity": 5, "raman_active": true, "kinetic_energy": "O 77%, V 23%", "motion": "bends VO₄ groups"}, {"frequency_cm-1": 371, "symmetry": "A (∥ b)", "relative_intensity": 4, "raman_active": true, "kinetic_energy": "O 86%", "motion": "bends VO₄ groups"}, {"frequency_cm-1": 408, "symmetry": "A (∥ b)", "relative_intensity": 4, "raman_active": true, "kinetic_energy": "O 98%", "motion": "bends VO₄ groups"}, {"frequency_cm-1": 442, "symmetry": "B (⊥ b)", "relative_intensity": 17, "raman_active": true, "kinetic_energy": "O 74%, V 25%", "motion": "bends VO₄ groups"}, {"frequency_cm-1": 727, "symmetry": "B (⊥ b)", "relative_intensity": 100, "raman_active": true, "kinetic_energy": "O 67%, V 33%", "motion": "stretches V–O antisymmetrically"}, {"frequency_cm-1": 770, "symmetry": "A (∥ b)", "relative_intensity": 79, "raman_active": true, "kinetic_energy": "O 71%, V 29%", "motion": "stretches V–O antisymmetrically"}, {"frequency_cm-1": 797, "symmetry": "B (⊥ b)", "relative_intensity": 95, "raman_active": true, "kinetic_energy": "O 66%, V 33%", "motion": "stretches V–O antisymmetrically"}, {"frequency_cm-1": 861, "symmetry": "A (∥ b)", "relative_intensity": 0, "raman_active": true, "kinetic_energy": "O 97%", "motion": "stretches V–O symmetrically"}]}, "structure": {"cell": {"a": 7.734, "b": 5.485, "c": 5.263, "beta": 123.84}, "sites": [["Bi", "2a", 0, 0, 0], ["V", "2b", 0, 0.4327, 0.5], ["O", "4c", 0.1212, 0.2621, 0.8354], ["O", "4c", 0.193, 0.6101, 0.5433]], "relaxed_in": "r²SCAN", "starting_structure": "a calculated one from the Materials Project"}, "ground_state": {"method": "r²SCAN", "program": "dft", "energy_above_hull_meV_per_atom": 51, "magnetic_order": "none"}, "notes_on_the_results": {"notes": ["The second strongest line, at 797 cm⁻¹, is 95% as strong as the strongest, so a small error could make them change places.", "The Born charges, as means over directions and each element's atoms, are 4.71 for Bi, 4.13 for V and −2.21 for O. A line's dipole needn't follow from the mean Born charges, since their principal values run from 3.83 to 5.94 for Bi and from −4.56 to −0.64 for O.", "The remaining notes are on the crystal's structure and ground state.", "The crystal lies 51 meV per atom above another structure of this formula, one from the Materials Project in space group I4_1/a.", "Without spin–orbit coupling, a wide gap in r²SCAN of an oxide of Bi is typically within about 10% of the measured edge of absorption."]}, "run_times": {"this_property": ["r²SCAN DFPT Γ-point phonons, permittivity and Born charges with their ground state (6 atoms, 100 k-points, further k-points of its own for the field's response): 8 s on 16 vCPUs (AMD EPYC)."]}}